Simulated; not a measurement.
{"formula": "AmSb5O12", "space_group": "R-3m", "property": "electric field gradients and quadrupole couplings", "method": {"name": "r²SCAN", "program": "dft", "known_error": "In our tests on 74 crystals, none a known magnet or with a U, 83 quadrupole couplings lay typically 10% from the measured ones, but small ones can be far off, and in four salts with nearly degenerate d orbitals Fe's Mössbauer splittings were mostly 1.6 to 3 times too large."}, "notes": ["The gradients are for atoms at rest. Vzz is the tensor's principal value of largest size. A coupling is the size of eQVzz/h, for the isotope's tabulated quadrupole moment Q (Stone, IAEA, INDC(NDS)-0833, 2021). A site's number counts its element's sites in the structure's order.", "Spin–orbit coupling is left out, which can move the gradients at and beside Am and Sb. In our tests it moved some heavy elements' by next to nothing, and Bi's in Bi₂Se₃ by over half.", "The remaining notes are on the crystal's structure and ground state.", "Nearly all the compounds of Am from which the hull is built are copies of like elements' compounds, so a missing competing phase is likelier than usual.", "A partly filled 5f shell has several states in r²SCAN, and a calculation can end in one that is up to 0.1 eV per atom above the lowest, with another gap and another ranking of the magnetic orders. In our tests against measurement, r²SCAN bound trivalent americium too weakly, by about 0.8 eV for each Am atom, and tetravalent by 0.4. So it can make americium divalent where it really isn't.", "The ground state's moments on americium are the spins alone, without the orbital moments that spin–orbit coupling brings. In trivalent americium, the usual kind, the orbital moment cancels the spin, so americium may really have no moment.", "r²SCAN puts the filled 5f levels of americium too high and the empty ones too low, so the real gap may be much wider than r²SCAN's, as it was by 1.5 to 2 eV in our tests of three dioxides.", "With spin–orbit coupling a gap in r²SCAN is usually too narrow, so it needn't be nearer the real one than the gap without.", "r²SCAN can choose the wrong magnetic order, or give one to a crystal that really has none."], "caution": "Some of these results are doubtful; see the notes after them.", "values": {"sites": {"Am": {"Vzz_1e21_V_per_m2": null}, "Sb1": {"Vzz_1e21_V_per_m2": -38.8, "asymmetry": 0.01, "Vzz_axis": "along c", "isotope": "121Sb", "quadrupole_coupling_size_MHz": 509, "highest_NQR_line_MHz": 153}, "Sb2": {"Vzz_1e21_V_per_m2": 4.08, "asymmetry": 0.9, "isotope": "121Sb", "quadrupole_coupling_size_MHz": 53.5, "highest_NQR_line_MHz": 14.4}, "O1": {"Vzz_1e21_V_per_m2": 11.0, "asymmetry": 0.41, "isotope": "17O", "quadrupole_coupling_size_MHz": 6.8, "highest_NQR_line_MHz": 1.98}, "O2": {"Vzz_1e21_V_per_m2": 10.7, "asymmetry": 0.6, "isotope": "17O", "quadrupole_coupling_size_MHz": 6.63, "highest_NQR_line_MHz": 1.87}}}, "structure": {"cell": {"a": 7.304, "c": 16.26}, "sites": [["Am", "3a", 0, 0, 0], ["Sb", "6c", 0, 0, 0.3505], ["Sb", "9d", 0.5, 0, 0.5], ["O", "18h", 0.1242, 0.8758, 0.1322], ["O", "18h", 0.1316, 0.8684, 0.7151]], "relaxed_in": "r²SCAN", "starting_structure": "a guess, made by putting other elements into another crystal's structure, with its cell estimated from like compounds, by learned potentials and a fit to DFT's volumes"}, "ground_state": {"method": "r²SCAN", "program": "dft", "energy_above_hull_meV_per_atom": 11, "magnetic_order": "ferromagnetic", "kind_of_order_is_decided_in_this_method": false}, "notes_on_the_results": {"notes": ["In 10²¹ V/m², Vzz comes out as −11.2 (asymmetry 0.84) at Am. That isn't given as a value, since the f shell may be partly filled, and this calculation can't be relied on for which of its orbitals are filled.", "By Löwdin's projections, Sb1's p orbital along the axis of Vzz holds 0.84 electrons, and the two across it 0.48 each on average; Sb2's p orbital along the axis of Vzz holds 0.58 electrons, and the two across it 0.59 each on average. These counts move charge from anions to cations, so they compare only between sites with like neighbours, and to about 0.03 electron. In our tests such counts followed large changes of a gradient, but not always those of about 10%.", "The gradients are those of the magnetic state, whose order, uneven filling of the orbitals or slight distortion can give a site a gradient or an asymmetry that the structure's symmetry forbids. Where it makes a site's atoms differ, the largest is given. Vzz runs from −3.71 to +4.08 at Sb2 and from +10.3 to +11.0 at O1. An NQR line leaves out the hyperfine field of that order, which would split it.", "Where the asymmetry is near 1, Vzz's sign and axis say little.", "The remaining notes are on the crystal's structure and ground state.", "The magnetic order is undecided, since the lowest states are too close to rank with confidence.", "A distortion to a lower symmetry strains the crystal by up to 0.3% and shifts atoms by up to 0.05 Å, which is averaged out in the structure that is given."]}, "run_times": {"this_property": ["r²SCAN single point with electric field gradients (36 atoms, 90 k-points, spin-polarised): 1.9 min on 16 vCPUs (Intel Xeon).", "r²SCAN single point (36 atoms, 90 k-points, spin-polarised): 87 s on 16 vCPUs (AMD EPYC).", "Together these used 54 vCPU-minutes."]}}